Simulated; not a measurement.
{"formula": "CaInNpCl6", "space_group": "P-31c", "property": "electric field gradients and quadrupole couplings", "method": {"name": "r²SCAN+U (U = 1 eV on Np)", "program": "dft", "known_error": "In our tests on 74 crystals, none a known magnet or with a U, 83 quadrupole couplings lay typically 10% from the measured ones, but small ones can be far off, and in four salts with nearly degenerate d orbitals Fe's Mössbauer splittings were mostly 1.6 to 3 times too large."}, "notes": ["The gradients are for atoms at rest. Vzz is the tensor's principal value of largest size. A coupling is the size of eQVzz/h, for the isotope's tabulated quadrupole moment Q (Stone, IAEA, INDC(NDS)-0833, 2021).", "Spin–orbit coupling is left out, which can move the gradients at and beside In and Np. In our tests it moved some heavy elements' by next to nothing, and Bi's in Bi₂Se₃ by over half.", "The gradients are those of the magnetic state, whose order, uneven filling of the orbitals or slight distortion can give a site a gradient or an asymmetry that the structure's symmetry forbids. Where it makes a site's atoms differ, the largest is given. An NQR line leaves out the hyperfine field of that order, which would split it.", "The remaining notes are on the crystal's structure and ground state.", "The ground state's moments on neptunium are the spins alone, without the orbital moments that spin–orbit coupling brings. The real moments on neptunium, and their order, may be quite different, or they may vanish.", "With spin–orbit coupling a gap in r²SCAN+U is usually too narrow, so it needn't be nearer the real one than the gap without.", "r²SCAN+U can choose the wrong magnetic order, or give one to a crystal that really has none."], "caution": "The crystal's structure or ground state is in some doubt; see the notes after the results.", "values": {"sites": {"Ca": {"Vzz_1e21_V_per_m2": 0.53, "asymmetry": 0.0, "isotope": "43Ca", "quadrupole_coupling_size_MHz": 0.523, "highest_NQR_line_MHz": 0.112}, "In": {"Vzz_1e21_V_per_m2": 0.159, "asymmetry": 0.0, "isotope": "115In", "quadrupole_coupling_size_MHz": 2.97, "highest_NQR_line_MHz": 0.495}, "Np": {"Vzz_1e21_V_per_m2": null}, "Cl": {"Vzz_1e21_V_per_m2": -3.41, "asymmetry": 0.48, "Vzz_axis": "at 81° to its shortest bond (to Ca)", "isotope": "35Cl", "quadrupole_coupling_size_MHz": 6.73, "highest_NQR_line_MHz": 3.49}}}, "structure": {"cell": {"a": 7.26, "c": 13.132}, "sites": [["Ca", "2c", "1/3", "2/3", 0.25], ["In", "2b", 0, 0, 0], ["Np", "2d", "2/3", "1/3", 0.25], ["Cl", "12i", -0.0027, 0.3656, 0.6357]], "relaxed_in": "r²SCAN+U (U = 1 eV on Np)", "starting_structure": "a calculated one from the Alexandria database"}, "ground_state": {"method": "r²SCAN+U", "program": "dft", "energy_above_hull_meV_per_atom": 52, "magnetic_order": "ferromagnetic", "kind_of_order_is_decided_in_this_method": false}, "notes_on_the_results": {"notes": ["In 10²¹ V/m², Vzz comes out as +13.6 (asymmetry 0.00) at Np. That isn't given as a value, since the f shell may be partly filled, and this calculation can't be relied on for which of its orbitals are filled.", "By Löwdin's projections, Cl's p orbital along the axis of Vzz holds 1.87 electrons, and the two across it 1.80 each on average. These counts move charge from anions to cations, so they compare only between sites with like neighbours, and to about 0.03 electron. In our tests an imbalance of under 0.2 electron followed the gradient poorly.", "The remaining notes are on the crystal's structure and ground state.", "The magnetic order is undecided, since the lowest states are too close to rank with confidence. The spins lie 7.3 Å or more apart and hardly couple, so they would be paramagnetic at all but the lowest temperatures.", "The electrons with a U may settle in several states, and this is the lowest that a search found in this cell."]}, "run_times": {"this_property": ["r²SCAN+U single point with electric field gradients (18 atoms, 75 k-points, spin-polarised): 29 s on 16 vCPUs (Intel Xeon).", "r²SCAN+U single point (18 atoms, 75 k-points, spin-polarised): 28 s on 16 vCPUs (Intel Xeon).", "Together these used 15 vCPU-minutes."]}}